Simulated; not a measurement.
{"material": "amorphous SiO₂/largely crystalline HfO₂ with an oxide layer of 50% Eu and 50% La", "family": "dipole layers between amorphous silica and largely crystalline hafnia", "design": {"dopant": "La", "codopant": "Eu", "share": 50}, "added_cations_1e14_per_cm2": {"Eu": 3.63, "La": 3.63}, "method": "Learned potentials made this structure. NEP89 quenched the two films, and PET-MAD relaxed them, and then, with every mass set to 25 u, melted the middle of the stack at 5000 K, held it at 3200 K for 4.5 ps, cooled it to 1400 K in 9 ps and then to 100 K, and relaxed it. r²SCAN in VASP at 420 eV (PAW, Γ point, dipole correction) then relaxed it for up to 12 steps, towards 0.12 eV/Å. Atoms tagged 0 stayed where the potentials put them, and those tagged 2 moved as one body. A threshold shift is the vacuum step of a blank, which is the same stack with a layer of HfO₂, less this stack's. The learned potential is poor for open 4f shells, so it melted Y in place of Eu, and only the DFT relaxation tells the two apart. There Eu is trivalent, with its 4f electrons held in the core, so their levels are left out of the gap. Our DFT code has no PAW file of Eu, Gd or Yb with 4f in the core, so VASP calculated these cells. The undoped ones are our DFT code's.", "check_against_measurements": "This method missed its check: for six elements, differences between mean shifts were 0.32 V off, where 0.25 was allowed and predicting no change gives 0.44. That supports a large change's direction, and not its size. The other quantities are unchecked. No measured shift was compared for Eu.", "limits": "There is no silicon channel, gate metal or fixed charge, and the layer was put at the interface by hand. The potentials have no explicit long-range electrostatics. PET-MAD's energies favour large dipoles more than r²SCAN's do, so it probably exaggerates differences between layers. The slab's free faces can set its gap. The melt's height is fixed by an assumed volume for each oxide, which the added thickness mostly repeats.", "note": "This is one small glass. Its step scatters from glass to glass by 0.6 to 1.2 V, depending on the layer, so only the mean of many is a prediction. A state's shares are of its weight inside VASP's PAW spheres, and another division would give other shares.", "zero_of_the_shifts": "The blank only adds HfO₂ to HfO₂, which should shift nothing, yet its vacuum step lies 0.26 ± 0.05 V from that of the stack with no layer, for an unknown cause. So the zero of these shifts is unsure by about that much, and those from the blank were mostly more negative than the measured ones.", "threshold_shift_of_all_cells_V": {"mean": -0.536, "standard_error": 0.068, "cells": 127, "mean_from_the_stack_with_no_layer": -0.275}, "r2SCAN": {"vacuum_step_hafnia_less_silica_eV": -1.806, "slab_gap_eV": 4.065, "highest_filled_state_shares": {"O": 0.83, "Si": 0.0, "Hf": 0.01, "La": 0.02, "Eu": 0.13}, "lowest_empty_state_shares": {"O": 0.14, "Si": 0.0, "Hf": 0.86, "La": 0.0, "Eu": 0.0}, "threshold_shift_V": -0.051, "largest_force_left_eV_per_angstrom": 0.377, "dopants": {"Eu": {"effective_coordination_number": 5.73, "oxygen_bond_angstrom": 2.332, "share_of_its_oxygens_on_Si": 0.79, "share_of_its_oxygens_on_Hf": 0.21}, "La": {"effective_coordination_number": 5.58, "oxygen_bond_angstrom": 2.451, "share_of_its_oxygens_on_Si": 0.67, "share_of_its_oxygens_on_Hf": 0.38}}, "Si_O_Si_bridges": 37, "oxygens_on_one_Si": 22, "O_O_bonds": 0}, "structure_from_the_learned_potentials": {"cell_angstrom": [10.5, 10.5, 30.0], "elements": "O O Si O Si O O O O O Si Si O O O O O O O Si O O Si O O O O O Si O O O O Si O Si O Si O O Si O O O Si O O O Si O Si Si Si Si Si O O O O O O O O O Si Si Si Si O Si O Si Hf O O O Hf Hf O O O O O O Hf Hf O O O O O O O O O O O O O O O Hf Hf O O Hf Hf O O Hf Hf O O O Hf O O Hf Hf Hf O Hf O O O O O Hf O O Hf Hf O Hf O O O O Hf Hf O O Hf Hf O O La O Eu O O O Eu O O Eu Eu O La O O La O La", "tags": "00010011011110000011101100110101000001010110010010111111110011111000000011221221212122212111122122222211211112222122112211212112221121111212111211111111111111111111", "positions_angstrom": [[3.497, 2.172, 6.555], [4.709, 10.22, 8.882], [0.591, 2.062, 8.917], [7.368, 2.562, 9.597], [2.102, 1.363, 6.565], [1.678, 7.81, 5.457], [0.833, 2.068, 10.518], [2.894, 3.522, 11.613], [9.574, 1.588, 8.573], [8.467, 0.67, 10.928], [7.456, 4.171, 9.908], [10.103, 5.046, 11.046], [7.488, 1.558, 13.14], [1.025, 2.388, 5.899], [9.637, 4.157, 6.648], [4.038, 8.484, 6.109], [7.383, 0.137, 8.524], [5.687, 0.768, 6.715], [4.717, 7.766, 11.285], [2.541, 5.064, 11.291], [1.13, 5.153, 10.505], [10.448, 8.305, 9.19], [4.685, 1.011, 9.899], [9.145, 4.17, 10.055], [1.365, 6.654, 7.837], [8.922, 6.267, 8.268], [7.783, 8.065, 9.951], [2.37, 7.876, 10.133], [2.509, 8.99, 6.215], [9.494, 6.564, 10.935], [2.26, 10.498, 5.69], [3.274, 1.102, 10.704], [4.19, 7.248, 8.485], [8.236, 1.189, 9.392], [9.948, 6.637, 5.922], [6.011, 10.142, 7.856], [7.526, 5.428, 6.228], [3.877, 7.165, 10.047], [5.747, 3.474, 6.629], [2.812, 3.427, 15.946], [4.978, 2.168, 7.169], [10.182, 4.401, 12.522], [3.528, 10.163, 13.649], [4.911, 2.234, 8.812], [9.001, 5.64, 6.776], [4.122, 8.072, 14.937], [5.216, 6.1, 6.59], [1.629, 1.094, 8.113], [0.421, 8.198, 15.604], [0.963, 3.523, 8.276], [2.298, 3.179, 17.429], [9.127, 7.361, 9.49], [7.126, 0.481, 11.964], [2.217, 2.073, 11.439], [8.386, 6.408, 15.592], [3.705, 5.58, 10.318], [2.51, 5.889, 12.692], [1.344, 8.439, 14.27], [6.573, 4.87, 8.682], [2.074, 9.091, 7.767], [7.117, 9.549, 12.699], [5.815, 0.824, 11.05], [8.025, 6.892, 17.116], [1.551, 1.777, 12.86], [4.082, 9.744, 15.158], [6.244, 4.941, 7.075], [4.938, 7.596, 7.117], [1.471, 7.997, 8.763], [6.199, 8.6, 7.389], [1.042, 6.544, 6.238], [1.518, 5.007, 5.955], [0.704, 3.779, 6.674], [9.612, 8.941, 20.378], [0.613, 5.0, 16.579], [6.269, 6.361, 22.728], [9.769, 3.838, 22.538], [6.257, 3.59, 20.376], [8.019, 5.245, 23.02], [8.015, 9.125, 24.474], [7.968, 10.248, 20.868], [6.269, 3.836, 22.536], [8.073, 4.981, 20.882], [2.769, 6.36, 22.73], [9.488, 10.174, 18.806], [4.518, 5.246, 23.02], [1.017, 10.498, 23.006], [8.022, 6.686, 24.54], [6.334, 5.008, 18.991], [9.768, 1.117, 22.72], [3.101, 2.064, 18.355], [2.508, 7.051, 19.363], [6.15, 2.221, 18.859], [4.422, 4.884, 20.769], [4.516, 9.126, 24.478], [4.519, 6.685, 24.543], [0.948, 2.415, 20.338], [6.266, 9.089, 22.524], [4.517, 3.872, 24.489], [9.769, 6.363, 22.718], [4.517, 1.43, 24.535], [9.769, 9.092, 22.522], [6.27, 7.835, 24.111], [4.57, 6.247, 19.155], [5.608, 9.94, 15.715], [2.769, 9.086, 22.524], [8.013, 6.266, 19.135], [9.608, 3.448, 16.624], [10.019, 7.234, 19.263], [4.386, 2.391, 20.661], [1.018, 5.246, 23.019], [9.769, 7.833, 24.105], [1.019, 3.872, 24.491], [1.018, 1.429, 24.537], [1.037, 4.963, 20.875], [2.769, 7.835, 24.111], [2.768, 1.112, 22.719], [8.514, 1.796, 17.17], [4.58, 0.956, 19.241], [9.769, 2.579, 24.118], [6.268, 2.578, 24.116], [10.284, 2.778, 14.849], [0.956, 6.146, 18.285], [8.017, 3.872, 24.492], [8.232, 2.474, 20.274], [2.767, 3.836, 22.535], [4.629, 7.67, 20.701], [1.142, 7.64, 16.942], [4.517, 10.496, 23.004], [1.014, 6.684, 24.54], [6.268, 1.113, 22.722], [7.89, 1.012, 18.934], [2.627, 3.504, 20.451], [8.018, 1.43, 24.539], [2.916, 8.743, 20.431], [4.576, 10.223, 20.914], [7.943, 7.696, 20.584], [1.035, 9.627, 20.653], [1.017, 9.124, 24.477], [9.885, 3.706, 20.451], [8.018, 10.499, 23.005], [6.199, 7.529, 18.769], [2.378, 4.441, 18.548], [6.274, 8.871, 20.393], [2.768, 2.578, 24.114], [4.36, 6.316, 17.243], [6.966, 4.942, 11.222], [8.072, 10.4, 14.87], [9.579, 4.681, 18.649], [3.149, 8.035, 13.029], [9.818, 0.253, 13.593], [7.182, 7.04, 14.681], [8.5, 4.808, 15.62], [9.629, 2.198, 12.707], [2.856, 10.351, 16.08], [3.215, 9.883, 18.841], [1.362, 0.243, 14.404], [5.778, 7.621, 16.446], [6.264, 10.222, 18.841], [7.06, 7.173, 11.937], [9.756, 7.17, 15.085], [0.811, 2.452, 17.428], [1.432, 4.505, 14.482], [10.386, 9.709, 15.992], [1.2, 0.121, 17.977]]}, "structure_after_r2SCAN": {"cell_angstrom": [10.5, 10.5, 30.0], "elements": "O O Si O Si O O O O O Si Si O O O O O O O Si O O Si O O O O O Si O O O O Si O Si O Si O O Si O O O Si O O O Si O Si Si Si Si Si O O O O O O O O O Si Si Si Si O Si O Si Hf O O O Hf Hf O O O O O O Hf Hf O O O O O O O O O O O O O O O Hf Hf O O Hf Hf O O Hf Hf O O O Hf O O Hf Hf Hf O Hf O O O O O Hf O O Hf Hf O Hf O O O O Hf Hf O O Hf Hf O O La O Eu O O O Eu O O Eu Eu O La O O La O La", "tags": "00010011011110000011101100110101000001010110010010111111110011111000000011221221212122212111122122222211211112222122112211212112221121111212111211111111111111111111", "positions_angstrom": [[3.497, 2.172, 6.555], [4.709, 10.22, 8.882], [0.591, 2.062, 8.917], [7.36, 2.548, 9.604], [2.102, 1.363, 6.565], [1.678, 7.81, 5.457], [0.818, 2.006, 10.52], [2.94, 3.434, 11.467], [9.574, 1.588, 8.573], [8.42, 0.609, 10.911], [7.452, 4.154, 9.899], [10.109, 5.01, 11.032], [7.439, 1.474, 13.125], [1.025, 2.388, 5.899], [9.637, 4.157, 6.648], [4.038, 8.484, 6.109], [7.383, 0.137, 8.524], [5.687, 0.768, 6.715], [4.716, 7.715, 11.254], [2.55, 4.981, 11.217], [1.125, 5.098, 10.463], [10.448, 8.305, 9.19], [4.666, 1.003, 9.886], [9.139, 4.138, 10.049], [1.365, 6.654, 7.837], [8.922, 6.267, 8.268], [7.784, 8.04, 9.958], [2.363, 7.845, 10.139], [2.509, 8.99, 6.215], [9.514, 6.53, 10.929], [2.26, 10.498, 5.69], [3.242, 0.997, 10.675], [4.19, 7.248, 8.485], [8.236, 1.189, 9.392], [9.948, 6.637, 5.922], [6.011, 10.142, 7.856], [7.526, 5.428, 6.228], [3.872, 7.127, 10.027], [5.747, 3.474, 6.629], [2.758, 2.774, 15.7], [4.978, 2.168, 7.169], [10.204, 4.329, 12.496], [3.423, 10.108, 13.65], [4.911, 2.234, 8.812], [9.001, 5.64, 6.776], [4.035, 7.915, 14.784], [5.216, 6.1, 6.59], [1.629, 1.094, 8.113], [0.294, 7.922, 15.478], [0.963, 3.523, 8.276], [2.256, 2.639, 17.205], [9.133, 7.35, 9.499], [7.067, 0.412, 11.944], [2.225, 2.001, 11.409], [8.328, 5.989, 15.405], [3.694, 5.54, 10.248], [2.521, 5.734, 12.655], [1.214, 8.28, 14.193], [6.573, 4.87, 8.682], [2.074, 9.091, 7.767], [7.036, 9.469, 12.65], [5.782, 0.819, 11.043], [7.949, 6.373, 16.95], [1.59, 1.793, 12.858], [4.025, 9.572, 15.098], [6.244, 4.941, 7.075], [4.938, 7.596, 7.117], [1.471, 7.997, 8.763], [6.199, 8.6, 7.389], [1.042, 6.544, 6.238], [1.518, 5.007, 5.955], [0.704, 3.779, 6.674], [9.5, 8.328, 20.143], [0.607, 4.537, 16.376], [6.177, 5.697, 22.459], [9.677, 3.174, 22.269], [6.162, 2.985, 20.119], [7.926, 4.582, 22.751], [7.922, 8.461, 24.204], [7.85, 9.631, 20.628], [6.176, 3.173, 22.267], [7.985, 4.353, 20.625], [2.676, 5.696, 22.46], [9.342, 9.588, 18.607], [4.426, 4.583, 22.751], [0.925, 9.834, 22.736], [7.929, 6.022, 24.271], [6.238, 4.41, 18.75], [9.675, 0.454, 22.451], [3.026, 1.582, 18.236], [2.424, 6.472, 19.131], [6.056, 1.623, 18.629], [4.316, 4.254, 20.494], [4.424, 8.462, 24.208], [4.426, 6.021, 24.274], [0.847, 1.8, 20.007], [6.173, 8.425, 22.255], [4.424, 3.208, 24.22], [9.676, 5.699, 22.449], [4.424, 0.766, 24.265], [9.676, 8.428, 22.253], [6.177, 7.172, 23.841], [4.489, 5.654, 18.891], [5.568, 9.718, 15.631], [2.676, 8.423, 22.254], [7.91, 5.68, 18.91], [9.573, 3.054, 16.458], [9.928, 6.63, 19.065], [4.317, 1.76, 20.444], [0.925, 4.582, 22.75], [9.676, 7.17, 23.836], [0.927, 3.208, 24.222], [0.925, 0.766, 24.267], [0.955, 4.307, 20.635], [2.676, 7.171, 23.842], [2.675, 0.449, 22.449], [8.457, 1.333, 16.97], [4.491, 0.354, 19.003], [9.676, 1.915, 23.849], [6.176, 1.915, 23.847], [10.307, 2.408, 14.718], [0.897, 5.675, 18.044], [7.924, 3.208, 24.223], [8.157, 1.866, 20.015], [2.674, 3.172, 22.266], [4.52, 7.064, 20.433], [1.012, 7.263, 16.788], [4.424, 9.833, 22.735], [0.921, 6.021, 24.271], [6.175, 0.449, 22.453], [7.784, 0.446, 18.694], [2.566, 2.887, 20.165], [7.925, 0.766, 24.269], [2.829, 8.14, 20.192], [4.503, 9.602, 20.663], [7.852, 7.091, 20.359], [0.93, 9.039, 20.421], [0.924, 8.461, 24.207], [9.804, 3.106, 20.188], [7.926, 9.836, 22.736], [6.121, 6.92, 18.579], [2.315, 3.918, 18.299], [6.18, 8.263, 20.152], [2.676, 1.915, 23.845], [4.257, 5.852, 16.998], [6.954, 4.887, 11.225], [8.05, 10.309, 14.812], [9.487, 4.099, 18.4], [2.957, 8.002, 12.874], [9.804, 0.077, 13.474], [7.097, 6.602, 14.519], [8.516, 4.388, 15.404], [9.58, 2.07, 12.551], [2.831, 10.073, 16.111], [3.099, 9.33, 18.662], [1.289, 0.303, 14.523], [5.686, 7.284, 16.264], [6.175, 9.619, 18.594], [7.0, 7.116, 11.923], [9.65, 6.862, 14.954], [0.761, 1.928, 17.172], [1.514, 4.142, 14.28], [10.243, 9.406, 15.946], [1.054, -0.318, 17.97]]}, "run_times": ["melt and quench of 2 cells with the learned potential PET-MAD, 64 runs (164 atoms): 2,066 to 4,894 s each on 4 vCPUs (AMD EPYC, Intel Xeon).", "r²SCAN relaxation in VASP, 127 runs (164 atoms): 2,316 to 6,812 s each on 16 vCPUs (AMD EPYC, Intel Xeon).", "HSE06 single point in VASP, 4 runs (164 atoms): 1,960 to 2,099 s each on 16 vCPUs (AMD EPYC)."]}